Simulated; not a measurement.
{"formula": "Cu2ScInO4", "space_group": "P-3m1", "property": "point defect", "of": {"defect": "Ho on In's site"}, "method": {"name": "HSE06 supercell at one k-point, with the atoms held where r²SCAN left them after a search in PBEsol, and corrected for its size, with the 4f electrons of Ho held in the core, as many as Ho³⁺ has", "program": "VASP 6.6.1, with our DFT code for the band gap and the permittivities, and pydefect 0.10.1 for the correction", "known_error": "This sort of defect wasn't checked systematically, but donors' levels deeper than 0.1 eV were 0.3 eV from measured ones on average, and anion vacancies' 0.5 eV; any level at which the 4f shell of Ho gains or loses an electron is missing, and so is any charge that needs one."}, "notes": ["Charges from +2 to −2 were calculated, in a supercell of 72 atoms whose images lie 9.8 Å apart. There, at one mean-value k-point, away from Γ, VASP relaxed 15 defect structures with PBEsol, and then, with r²SCAN, the best at each charge that the defect held. A relaxation stops, often at its first step in the second functional, once it is predicted to gain under 4 meV more in the first or 8 meV in the second, and that gain is counted. One that runs out of steps may have up to 50 meV left. The size correction (after Kumagai and Oba) uses a static permittivity of 7.3 to 12.2 by axis.", "VASP then ran HSE06 on one of the defect's structures and on the perfect cell, with the atoms held. Those are the states that were stable in r²SCAN or might become so, and the hybrid hasn't tested any other charge. The valence-band top is the perfect cell's highest level, moved by r²SCAN's step from its k-point to the true top, and the gap of 2.1 eV is HSE06's by our DFT code.", "The 4f electrons of Ho are held in the core, so any band edge, level or trapping that they would bring is left out.", "An electron that might trap itself beside it wasn't sought. Only the nearest neighbours are listed, so longer bonds may be left out.", "The remaining notes are on the crystal's structure and ground state.", "r²SCAN binds monovalent Cu in oxides too weakly against divalent Cu and the metal, by about 0.1 eV for each Cu atom in our test against measurement. So it makes Cu₂O unstable against CuO and Cu, though the real one is stable.", "r²SCAN puts Cu's and Ag's filled d levels too high, so such a compound's gap is typically 0.8 to 1.5 eV too narrow, and can close."], "values": {"host_band_gap_eV": 2.11, "stable_charges": [0], "transition_levels": []}, "structure": {"cell": {"a": 3.26, "c": 11.46}, "sites": [["Cu", "2d", "1/3", "2/3", 0.2455], ["Sc", "1a", 0, 0, 0], ["In", "1b", 0, 0, 0.5], ["O", "2d", "1/3", "2/3", 0.0871], ["O", "2d", "1/3", "2/3", 0.4056]], "relaxed_in": "r²SCAN", "starting_structure": "a calculated one from the Open Quantum Materials Database"}, "ground_state": {"method": "r²SCAN", "program": "our DFT code", "energy_above_hull_meV_per_atom": 19, "magnetic_order": "none"}, "notes_on_the_results": {"notes": ["The defect is neutral at every Fermi level, with no level found in the gap. No positive state was found to be stable in the gap. No negative state was found to be stable in the gap.", "Counting from the valence-band top, the study from r²SCAN's energies, in the same gap, has no level in the gap.", "At a charge of 0, it has 6 O at 2.24 Å, where In had 6 O at 2.17 Å."]}, "run_times": {"this_property": ["Our DFT code, r²SCAN single point (8 atoms, 98 k-points): 5 s on 4 vCPUs (Intel Xeon).", "Our DFT code, HSE06 single point with band energies (8 atoms, 192 k-points, bands at 4 k-points): 53 s on 16 vCPUs (Intel Xeon).", "Our DFT code, r²SCAN single point with band energies (8 atoms, 225 k-points, bands at 4 k-points): 4 s on 4 vCPUs (Intel Xeon).", "Our DFT code, r²SCAN DFPT Γ-point phonons, permittivity and Born charges with their ground state (8 atoms, 192 k-points, further k-points of its own for the field's response): 23 s on 16 vCPUs (AMD EPYC).", "pydefect, finite-size charge corrections, 12 runs: 2 to 3 s each on 4 vCPUs, summing to 26 s.", "Its runs, timed or not, include those on the perfect crystal, and the semilocal search for the defect's structures."]}}